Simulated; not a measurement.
{"formula": "Nb3CAs", "space_group": "Cmcm", "property": "relaxed structure and formation energy", "method": {"name": "r²SCAN", "program": "dft", "known_error": "On compounds other than oxides and halides in our tests, it missed measured formation enthalpies by 0.06 eV per atom and volumes by 1.6% on average. Its competing phases and elements may have used any of our builds. Put on one zero, their energies agreed within 0.13 meV per atom in nine of ten, but about one magnetic run in fifty ended in another state."}, "notes": ["A learned potential took the relaxation's first steps, and DFT finished it. No distortion of lower symmetry was looked for, except any that an order of spins or orbitals brings, so the crystal may be unstable against one.", "The hull is built from a list of measured and predicted phases of these elements, in the same method. Most of those were relaxed by a learned potential and then loosely by DFT, which in a few left the potential's cell as it was.", "In our tests the cohesive energies of 22 transition metals missed by 0.4 eV per atom on average, and a compound carries its elements' errors in proportion.", "The states at the Fermi level are averaged over about 0.1 eV.", "A label such as Nb1 counts that element's sites, in the structure's order.", "Our list of phases has no other structure of this formula, so none was compared."], "values": {"formation_energy_eV_per_atom": -0.673, "energy_above_hull_meV_per_atom": 7, "cohesive_energy_eV_per_atom": 6.63, "band_gap_eV": 0.0, "states_at_fermi_level_per_eV_per_atom": 0.44, "unenhanced_sommerfeld_coefficient_mJ_per_K2_per_mol_of_atoms": 1.05, "density_g_per_cm3": 8.18, "volume_Å3_per_atom": 14.85, "magnetic_order": "none", "dimensions_of_bonding": 3, "is_polar": false, "nearest_neighbours_Å": {"Nb–C": 2.13, "Nb–As": 2.63}, "neighbours": {"Nb1": "2 C at 2.13 Å (148° apart), 2 As at 2.63 Å and 10 Nb (4 at 3.06, 4 at 3.12 and 2 at 3.36 Å) [1 more As at 3.36 Å]", "Nb2": "2 C at 2.23 Å (98° apart), 3 As (2 at 2.70 and 1 at 2.78 Å) and 10 Nb at 2.94 to 3.36 Å", "C": "6 Nb (2 at 2.13 and 4 at 2.23 Å)", "As": "8 Nb (2 at 2.63, 4 at 2.70 and 2 at 2.78 Å)"}, "lowest_mixture_of_other_formulas": [{"formula": "Nb2As", "space_group": "Pnnm", "share_of_atoms": 0.491, "formation_energy_eV_per_atom": -0.64, "structure_is_by_analogy": true}, {"formula": "Nb6C5", "space_group": "P3_112", "share_of_atoms": 0.4, "formation_energy_eV_per_atom": -0.702, "structure_is_by_analogy": true}, {"formula": "Nb3CAs2", "space_group": "P6_3/mmc", "share_of_atoms": 0.109, "formation_energy_eV_per_atom": -0.782, "structure_is_from": "our own calculations"}], "energy_above_that_mixture_meV_per_atom": 7}, "structure": {"cell": {"a": 3.364, "b": 10.765, "c": 8.198}, "sites": [["Nb", "4c", 0, 0.0546, 0.25], ["Nb", "8f", 0, 0.3699, 0.0549], ["C", "4a", 0, 0, 0], ["As", "4c", 0, 0.7421, 0.25]], "relaxed_in": "r²SCAN", "before_relaxation": {"source": "a calculated one from the Alexandria database", "space_group": "Cmcm", "cell": {"a": 3.361, "b": 10.903, "c": 8.242}, "sites": [["Nb", "4c", 0, 0.0563, 0.25], ["Nb", "8f", 0, 0.3702, 0.0547], ["C", "4a", 0, 0, 0], ["As", "4c", 0, 0.7425, 0.25]]}}, "notes_on_the_results": {"notes": ["Through its 2 C and 2 As, Nb1 shares edges with 6 Nb, and corners with 12 Nb (Nb–C/As–Nb 80 to 180°). Through its 2 C and 3 As, Nb2 shares edges with 9 Nb, and corners with 13 Nb (Nb–C/As–Nb 89 to 180°).", "The formation energy is relative to bcc Nb, graphite and black As (not its usual form).", "The relaxed crystal is itself among the listed phases, one built by analogy with a form of V₃CAs.", "No lower state came from starting with parallel spins."]}, "run_times": {"relaxation_and_ground_state": ["The learned potential PET-MAD, first guess at the structure, which DFT may not use (10 atoms): 13 s on 4 vCPUs (Intel Xeon).", "r²SCAN single point, 5 runs (10 atoms): from 8 s (81 k-points, spin-polarised) to 19 s (600 k-points) on 4 vCPUs, summing to 69 s.", "r²SCAN relaxation (10 atoms, 288 k-points, 6 steps): 10 s on 16 vCPUs (AMD EPYC).", "r²SCAN single point with band energies (10 atoms, 288 k-points, bands at 274 k-points): 12 s on 16 vCPUs (AMD EPYC).", "Together these used 11 vCPU-minutes."]}}